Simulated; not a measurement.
{"formula": "C30H30Er2N2O16", "space_group": "P-1", "property": "refractive index and optical absorption", "method": {"name": "r²SCAN+rVV10 by independent particles, moved to HSE06's gap, without excitons, local fields, phonons or spin–orbit coupling", "program": "our DFT code", "known_error": "We have no test with 4f electrons held in the core, and in our tests on 54 other crystals with direct gaps over 1.2 eV, it missed the refractive index measured below the gap by 3% on average."}, "notes": ["The 4f electrons of Er are held in the core, so every transition from or to them is missing, and the real crystal can absorb light below these onsets.", "Coordinates of k are in the reciprocal axes of the conventional cell.", "The remaining notes are on the crystal's structure and ground state.", "Er is calculated as trivalent, with its 4f electrons held in the core, so their moment and levels are left out. Its PAW file is pslibrary's, regenerated with an added f projector that was set by agreement with VASP.", "The gap in r²SCAN+rVV10 is usually too narrow, but the 4f levels that are left out, above all Pr's and Tb's, can really lie inside a wide gap, and make the real one narrower still."], "caution": "The crystal's structure or ground state is in some doubt; see the notes after the results.", "values": {"refractive_index_at_long_wavelengths": 1.72, "electronic_permittivity": 2.95, "refractive_index_at_589_nm": 1.76, "refractive_index_at_589_nm_by_polarisation": {"at 42° from c": 1.73, "nearly perpendicular to the bc plane": 1.76, "at 15° from b": 1.79}, "birefringence_at_long_wavelengths": 0.054, "birefringence_at_589_nm": 0.061, "abbe_number": 25, "onset_of_direct_absorption_at_1_per_μm_eV": 4.44, "onset_above_band_gap_eV": 0.02, "onset_of_direct_absorption_at_10_per_μm_eV": 4.82, "direct_absorption_at_589_nm_per_μm": 0, "efficiency_of_an_ideal_solar_cell_0.5_μm_thick_by_direct_absorption_percent": 0.0}, "structure": {"cell": {"a": 8.532, "b": 10.162, "c": 10.574, "alpha": 63.04, "beta": 71.01, "gamma": 81.77}, "sites": [["N", "2i", 0.1357, 0.2319, 0.2823], ["H", "2i", 0.0118, 0.1282, 0.5117], ["H", "2i", 0.0486, 0.3213, 0.8934], ["H", "2i", 0.0634, 0.6959, 0.5868], ["H", "2i", 0.1049, 0.8507, 0.6088], ["H", "2i", 0.0692, 0.1433, 0.1628], ["H", "2i", 0.0803, 0.4127, 0.6088], ["H", "2i", 0.1405, 0.1524, 0.7334], ["H", "2i", 0.1941, 0.026, 0.2763], ["H", "2i", 0.2393, 0.6354, 0.9714], ["H", "2i", 0.2352, 0.4169, 0.6595], ["H", "2i", 0.2937, 0.9532, 0.8928], ["H", "2i", 0.2837, 0.1813, 0.1089], ["H", "2i", 0.3505, 0.3528, 0.1555], ["H", "2i", 0.4654, 0.7456, 0.7024], ["H", "2i", 0.5231, 0.9554, 0.7432], ["Er", "2i", 0.3672, 0.5632, 0.3423], ["C", "2i", 0.0144, 0.7985, 0.5929], ["C", "2i", 0.0249, 0.4001, 0.9395], ["C", "2i", 0.0796, 0.0853, 0.85], ["C", "2i", 0.0864, 0.8887, 0.0879], ["C", "2i", 0.134, 0.5776, 0.9834], ["C", "2i", 0.1588, 0.4767, 0.923], ["C", "2i", 0.1651, 0.9748, 0.938], ["C", "2i", 0.1794, 0.766, 0.1782], ["C", "2i", 0.1726, 0.1403, 0.2034], ["C", "2i", 0.2412, 0.3331, 0.2522], ["C", "2i", 0.3288, 0.448, 0.8438], ["C", "2i", 0.4393, 0.7595, 0.4483], ["C", "2i", 0.4824, 0.8569, 0.6142], ["C", "2i", 0.471, 0.8829, 0.4762], ["C", "2i", 0.5124, 0.9735, 0.6373], ["O", "2i", 0.108, 0.6851, 0.3143], ["O", "2i", 0.185, 0.4641, 0.5775], ["O", "2i", 0.2187, 0.4027, 0.328], ["O", "2i", 0.3281, 0.7428, 0.1182], ["O", "2i", 0.3497, 0.3645, 0.7787], ["O", "2i", 0.3703, 0.7886, 0.3503], ["O", "2i", 0.4513, 0.5074, 0.8394], ["O", "2i", 0.4809, 0.6284, 0.5226]], "relaxed_in": "r²SCAN+rVV10", "starting_structure": "a measured one from the Crystallography Open Database"}, "ground_state": {"method": "r²SCAN+rVV10", "program": "our DFT code", "energy_above_hull_meV_per_atom": 147, "magnetic_order_without_4f_moments": "none"}, "notes_on_the_results": {"notes": ["Every transition is moved up by 0.91 eV, which makes the least direct gap 4.42 eV, as in HSE06. That is also its band gap.", "The transition across r²SCAN+rVV10's least direct gap, at the zone-boundary point k = (0.5, 0, 0.5), is weak: its Kane energy 2|p|²/m is 0.04 eV, as a mean over polarisations. The first transition at that point whose mean Kane energy is 1 eV or more lies 0.60 eV higher.", "Some polarisation reaches 1 per μm at 4.42 eV, and at 4.69 eV all of them do, a spread of 0.27 eV. The first polarisation lies at 29° from c and the last at 23° from c, 28° apart. In between, the strongest absorption falls back to 1.5 per μm, at 4.52 eV.", "Up to 11 eV, the mean ε₂, smoothed by 0.1 eV, has peaks of 5.0 at 5.0 eV, 3.7 at 6.3 eV, 0.96 at 7.5 eV and 1.7 at 9.9 eV.", "The onsets share the error of HSE06's gap. In our tests on crystals other than halides to which it gave 4 to 6 eV, HSE06 missed 14 measured band gaps by 0.4 eV on average, nearly always too narrow, and 28 edges of absorption by as much, either way.", "The remaining notes are on the crystal's structure and ground state.", "Its volume ends 6% smaller than in the measured structure from which it began."]}, "run_times": {"this_property": ["Our DFT code, HSE06 single point with band energies (80 atoms, 8 k-points, bands at 4 k-points): 5.3 min on 32 vCPUs (AMD EPYC).", "Our DFT code, r²SCAN+rVV10 single point with independent-particle optics (80 atoms, 36 k-points, 338 bands, k·p interpolation between the k-points): 1.8 min on 16 vCPUs (AMD EPYC).", "Our DFT code, r²SCAN+rVV10 single point with independent-particle optics (80 atoms, 36 k-points, 1 k-point for the optics, 129 empty bands): 72 s on 16 vCPUs (AMD EPYC).", "Together these used 3.6 vCPU-hours."]}}